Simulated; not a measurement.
{"formula": "Zr2Co12Si7", "space_group": "P-6", "property": "orbital make-up of the electronic states", "method": {"name": "r²SCAN, with Löwdin's projections of the states", "program": "our DFT code", "known_error": "In our tests on 61 crystals, our DFT code and VASP agreed within 0.05 eV on a centre and 1 point on a share nine times in ten, but another choice of orbitals often changes a share by 10 to 60% of itself, and typically moves a centre by 0.1 eV, or by 0.3 for an early metal's d and 0.7 for a metal's p."}, "notes": ["Our DFT code projects the states on free atoms' orbitals, made orthogonal by Löwdin's method, and our own script averages over energy, so counts and shares are approximate.", "A shell's centre is the mean energy of the middle 80% of its filled states, over all its element's atoms, and its marks are the means around their 10% and 90% points. Its count includes its share of the bonds, so a formally empty shell has one too.", "Energies are from the Fermi level, and states are counted down to −12 eV, or −17 for Zr 4d and Si 3p. A shell may have gaps between its marks, so its centre is a mean and needn't be a level. Weight in a distant band can pull a mark far out, and the centre too.", "Densities of states are of both spins, and are converged to about 5%, except beside narrow peaks and in dips. Those at the Fermi level are averaged over about 0.1 eV, so beside a steep edge they take in its tail.", "The rest of the states lies in shells that aren't named, such as most elements' outer s, or in no orbital, as between the atoms. Most metals' empty p shells aren't projected on, so their neighbours' counts and shares take in part of that weight.", "The remaining notes are on the crystal's structure and ground state.", "r²SCAN puts the magnetic metals Cr, Fe and Co too low in energy beside many of their compounds, so one that has been made can seem unstable, most of all where that element is among its competing phases.", "r²SCAN can give a metal moments that are too large, or that the real one lacks, and can choose the wrong order."], "caution": "The crystal's structure or ground state is in some doubt; see the notes after the results.", "values": {"filled_shells": {"Zr 4d": {"electrons_per_atom": 3.1, "centre_eV": -2.68, "lower_mark_eV": -6.9, "upper_mark_eV": -0.5}, "Co 3d": {"electrons_per_atom": 8.0, "centre_eV": -2.06, "lower_mark_eV": -4.2, "upper_mark_eV": -0.6}, "Si 3p": {"electrons_per_atom": 3.0, "centre_eV": -4.13, "lower_mark_eV": -6.5, "upper_mark_eV": -1.6}}, "states_at_the_fermi_level_per_eV_per_atom": 0.58, "mean_states_per_eV_per_atom_in_ranges_from_the_fermi_level": {"−1.5 to 0 eV": 1.31, "−0.3 to 0 eV": 0.73, "0 to 0.3 eV": 0.45, "0 to 1.5 eV": 0.55}, "shares_at_the_fermi_level_percent": {"Co 3d": 69, "Zr 4d": 13, "Si 3p": 11, "the rest": 7}, "states_at_the_fermi_level_per_eV_per_atom_of_its_element": {"Zr 4d": 0.76, "Co 3d": 0.69, "Si 3p": 0.2}}, "structure": {"cell": {"a": 8.957, "c": 3.605}, "sites": [["Zr", "1a", 0, 0, 0], ["Zr", "1d", "1/3", "2/3", 0.5], ["Co", "3j", 0.1018, 0.39, 0], ["Co", "3j", 0.3864, 0.2066, 0], ["Co", "3k", 0.0482, 0.7656, 0.5], ["Co", "3k", 0.5516, 0.1193, 0.5], ["Si", "1e", "2/3", "1/3", 0], ["Si", "3j", 0.0712, 0.6218, 0], ["Si", "3k", 0.2614, 0.0409, 0.5]], "relaxed_in": "r²SCAN", "starting_structure": "a calculated one from the Alexandria database"}, "ground_state": {"method": "r²SCAN", "program": "our DFT code", "energy_above_hull_meV_per_atom": 9, "magnetic_order": "antiferromagnetic", "kind_of_order_is_decided_in_this_method": false}, "notes_on_the_results": {"notes": ["Within 1.5 eV of the Fermi level the density of states, per eV and atom and averaged over about 0.1 eV, is highest (1.76) at −0.90 eV. It stays above half of that from −2.78 to −0.43 eV, which reaches beyond those 1.5 eV. Within 1.5 eV of the Fermi level it is lowest (0.31) at +0.40 eV.", "The remaining notes are on the crystal's structure and ground state.", "The magnetic order is undecided, since the lowest states are too close to rank with confidence."]}, "run_times": {"this_property": ["Our DFT code, r²SCAN single point with density of states (42 atoms, 120 k-points, 720-point k-mesh for the density of states, spin-polarised): 17 min on 16 vCPUs (AMD EPYC)."]}}